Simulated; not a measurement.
{"formula": "CoSc2TiO6", "space_group": "R3", "property": "Bader charges", "method": {"name": "r²SCAN+U (U = 2.3 eV on Co and 1.4 eV on Ti), with Bader's analysis of the density", "program": "our DFT code", "known_error": "In our tests on over 100 crystals, our DFT code's and VASP's mean charges of an element differed by 0.01 e in the median, and by about 0.3 e at most, in perchlorates, where our DFT code's match a calculation with all the electrons."}, "notes": ["A Bader charge is not an oxidation state: in a salt it's usually smaller, and in an alloy it also counts how the atoms share the space.", "Our own script averages the atoms' charges, and gives any maximum of the density on a bond between two like atoms of a non-metal or metalloid to those atoms.", "The remaining notes are on the crystal's structure and ground state.", "In our tests on oxides, the gap in r²SCAN with a U missed measured ones by 0.5 eV on average, and was about as often too wide as too narrow.", "r²SCAN+U can choose the wrong magnetic order, or give one to a crystal that really has none."], "structure": {"cell": {"a": 5.218, "c": 14.017}, "sites": [["Co", "3a", 0, 0, 0], ["Sc", "3a", 0, 0, 0.2162], ["Sc", "3a", 0, 0, 0.7144], ["Ti", "3a", 0, 0, 0.5065], ["O", "9b", 0.0029, 0.7104, 0.6072], ["O", "9b", 0.0066, 0.3671, 0.7787]], "relaxed_in": "r²SCAN+U (U = 2.3 eV on Co and 1.4 eV on Ti)", "starting_structure": "a calculated one from the Alexandria database"}, "values": {"mean_charges_e": {"Co": 1.4, "Sc": 2.11, "Ti": 2.35, "O": -1.33}, "mean_basin_volumes_Å3": {"Co": 9.5, "Sc": 8.4, "Ti": 6.9, "O": 12.8}}, "ground_state": {"method": "r²SCAN+U", "program": "our DFT code", "energy_above_hull_meV_per_atom": 22, "magnetic_order": "antiferromagnetic"}, "run_times": {"this_property": ["Our DFT code, r²SCAN+U single point with Bader charges (20 atoms, 196 k-points, spin-polarised): 26 s on 16 vCPUs (AMD EPYC)."]}}